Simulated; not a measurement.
{"formula": "LuVO4", "space_group": "I4_1/amd", "property": "relaxed structure and ground state", "method": {"name": "r²SCAN+D4", "program": "dft", "in_general": "The crystal is relaxed with density functional theory in a plane-wave PAW code, using r²SCAN+D4, with spin. That is r²SCAN, a meta-GGA functional, with the D4 correction for dispersion forces. DFT starts from a learned potential's guess (PET-MAD or PET-OMat) where that lies near the starting structure, and from the starting structure too where the guess goes far. A few collinear magnetic orders are tried wherever a moment survives, and the relaxation keeps the starting symmetry unless such an order lowers it. All this is at 0 K, for perfectly ordered crystals, without zero-point energy, spin–orbit coupling or a Hubbard U. D4 adds an attraction between pairs of atoms, whose strength goes by their elements, their numbers of neighbours and their estimated charges, and a term for triples. For many elements the pairs' strength can change abruptly with the number of neighbours, which put steps of up to 40 meV per atom in the energies of their measured crystals as we scaled the cells. Such steps turned up with Be, Na, Mg, K, Ca, Cr, Mn, Fe, Co, Ni, Rb, Sr, Tc, Ru, Pd, In, Sn, Cs, Ba, Eu, Re, Os, Tl and Pb, though seldom with some of them. Smaller ones, of up to about 7 meV per atom, also turned up with some of the other elements, most often Mo and W."}, "values": {"volume_Å3_per_atom": 12.66, "density_g_per_cm3": 6.34, "formation_energy_eV_per_atom": -3.291, "band_gap_eV": 3.33, "least_direct_gap_eV": 3.33, "magnetic_order": "none"}, "structure": {"origin_choice": 2, "cell": {"a": 6.998, "c": 6.206}, "sites": [["Lu", "4a", 0, 0.75, 0.125], ["V", "4b", 0, 0.25, 0.375], ["O", "16h", 0, 0.0629, 0.1995]], "relaxed_in": "r²SCAN+D4", "starting_structure": "a measured one from the Crystallography Open Database", "before_relaxation": {"space_group": "I4_1/amd", "origin_choice": 2, "cell": {"a": 7.023, "c": 6.23}, "sites": [["Lu", "4a", 0, 0.75, 0.125], ["V", "4b", 0, 0.25, 0.375], ["O", "16h", 0, 0.0638, 0.2039]]}}, "measured": ["Measured at 298 K: a = 7.023 Å and c = 6.230 Å (Patwe et al., American Mineralogist, 2009; COD 9013518). The relaxed volume is 1.1% smaller. In the measured cell, the relaxed fractional coordinates put every atom within 0.03 Å of its measured place."], "notes_on_the_results": {"notes": ["Relaxed LuVO₄: space group I4_1/amd, 12 atoms in the primitive cell, 12.66 Å³ per atom, 6.34 g/cm³", "Neighbours: Lu has 8 O (4 at 2.24 and 4 at 2.40 Å) [distorted LuO₈ triangular dodecahedron]. V has 4 O at 1.70 Å [VO₄ tetrahedron, angles 101 to 114°]. O has 1 V at 1.70 Å and 2 Lu at 2.24 and 2.40 Å. The shortest Lu–V distance is 3.10 Å, Lu–Lu 3.83 Å and V–V 3.83 Å.", "Formation energy: −3.291 eV per atom, from hcp Lu (space group P6_3/mmc, ferromagnetic in r²SCAN+D4, unlike the real metal; the moments lower it by about 25 meV per atom), bcc V (space group Im-3m) and O₂ molecules.", "Magnetism: no moments survive from a start with parallel spins.", "Band gap (r²SCAN+D4): 3.33 eV, direct, at Γ."]}, "run_times": {"this_calculation": ["r²SCAN+D4 single point, 2 runs (12 atoms): 11 s (256 k-points) and 32 s (4×4×4 k-mesh, spin-polarised) on 4 vCPUs.", "r²SCAN+D4 relaxation (12 atoms, 4×4×4 k-mesh, 7 steps): 29 s on 4 vCPUs (Intel Xeon).", "r²SCAN+D4 single point with band energies, 2 runs (12 atoms, 4×4×4 k-mesh): 6 s (bands at 4 k-points) and 35 s (bands at 60 k-points) on 4 vCPUs.", "Together these used 7.5 vCPU-minutes."]}}